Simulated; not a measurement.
{"formula": "Hf3Ti2Rh3", "space_group": "Immm", "property": "orbital make-up of the electronic states", "method": {"name": "r²SCAN, with Löwdin's projections of the states", "program": "our DFT code", "known_error": "In our tests on 61 crystals, our DFT code and VASP agreed within 0.05 eV on a centre and 1 point on a share nine times in ten, but another choice of orbitals often changes a share by 10 to 60% of itself, and typically moves a centre by 0.1 eV, or by 0.3 for an early metal's d and 0.7 for a metal's p."}, "notes": ["Our DFT code projects the states on free atoms' orbitals, made orthogonal by Löwdin's method, and our own script averages over energy, so counts and shares are approximate.", "A shell's centre is the mean energy of the middle 80% of its filled states, over all its element's atoms, and its marks are the means around their 10% and 90% points. Its count includes its share of the bonds, so a formally empty shell has one too.", "Energies are from the Fermi level, and states are counted down to −12 eV, or −17 for Hf 5d and Ti 3d. A shell may have gaps between its marks, so its centre is a mean and needn't be a level. Weight in a distant band can pull a mark far out, and the centre too.", "Densities of states are of both spins, and are converged to about 5%, except beside narrow peaks and in dips. Those at the Fermi level are averaged over about 0.1 eV, so beside a steep edge they take in its tail.", "The rest of the states lies in shells that aren't named, such as most elements' outer s, or in no orbital, as between the atoms. Most metals' empty p shells aren't projected on, so their neighbours' counts and shares take in part of that weight.", "These states are calculated without spin–orbit coupling, which would split Hf 5d.", "The remaining notes are on the crystal's structure and ground state.", "r²SCAN can give a metal moments that are too large, or that the real one lacks, and can choose the wrong order."], "caution": "The crystal's structure or ground state is in some doubt; see the notes after the results.", "values": {"filled_shells": {"Hf 5d": {"electrons_per_atom": 2.9, "centre_eV": -3.0, "lower_mark_eV": -5.0, "upper_mark_eV": -0.7}, "Ti 3d": {"electrons_per_atom": 2.9, "centre_eV": -1.41, "lower_mark_eV": -3.4, "upper_mark_eV": -0.3}, "Rh 4d": {"electrons_per_atom": 8.3, "centre_eV": -3.48, "lower_mark_eV": -4.8, "upper_mark_eV": -2.0}}, "states_at_the_fermi_level_per_eV_per_atom": 0.54, "mean_states_per_eV_per_atom_in_ranges_from_the_fermi_level": {"−1.5 to 0 eV": 0.7, "−0.3 to 0 eV": 0.56, "0 to 0.3 eV": 0.72, "0 to 1.5 eV": 1.17}, "shares_at_the_fermi_level_percent": {"Ti 3d": 32, "Hf 5d": 31, "Rh 4d": 22, "the rest": 15}, "states_at_the_fermi_level_per_eV_per_atom_of_its_element": {"Hf 5d": 0.45, "Ti 3d": 0.69, "Rh 4d": 0.31}}, "structure": {"cell": {"a": 3.362, "b": 4.41, "c": 18.516}, "sites": [["Hf", "2a", 0, 0, 0], ["Hf", "4j", 0.5, 0, 0.3754], ["Ti", "4i", 0, 0, 0.2437], ["Rh", "2c", 0.5, 0.5, 0], ["Rh", "4j", 0.5, 0, 0.1209]], "relaxed_in": "r²SCAN", "starting_structure": "a calculated one from the Alexandria database"}, "ground_state": {"method": "r²SCAN", "program": "our DFT code", "energy_above_hull_meV_per_atom": 28, "magnetic_order": "antiferromagnetic"}, "notes_on_the_results": {"notes": ["Within 1.5 eV of the Fermi level the density of states, per eV and atom and averaged over about 0.1 eV, is highest (1.46) at +1.20 eV. Within 1.5 eV of the Fermi level it is lowest (0.54) at −0.30 eV.", "The remaining notes are on the crystal's structure and ground state.", "Another structure of this formula, one built by analogy with a form of Hf₃Ti₂Ga₃, in space group P6_3/mcm, lies 26 meV per atom below the crystal.", "In its magnetic order, a distortion shifts atoms by up to 0.03 Å, which is averaged out in the structure that is given."]}, "run_times": {"this_property": ["Our DFT code, r²SCAN single point with density of states (16 atoms, 384 k-points, 2,250-point k-mesh for the density of states, spin-polarised): 2.7 min on 16 vCPUs (AMD EPYC)."]}}